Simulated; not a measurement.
{"formula": "CoNiCu2", "space_group": "R3m", "property": "orbital make-up of the electronic states", "method": {"name": "r²SCAN, with Löwdin's projections of the states", "program": "our DFT code", "known_error": "In our tests on 61 crystals, our DFT code and VASP agreed within 0.05 eV on a centre and 1 point on a share nine times in ten, but another choice of orbitals often changes a share by 10 to 60% of itself, and typically moves a centre by 0.1 eV, or by 0.3 for an early metal's d and 0.7 for a metal's p."}, "notes": ["Our DFT code projects the states on free atoms' orbitals, made orthogonal by Löwdin's method, and our own script averages over energy, so counts and shares are approximate.", "A shell's centre is the mean energy of the middle 80% of its filled states, over all its element's atoms, and its marks are the means around their 10% and 90% points. Its count includes its share of the bonds, so a formally empty shell has one too.", "Energies are from the Fermi level, and states are counted down to −12 eV. A shell may have gaps between its marks, so its centre is a mean and needn't be a level. Weight in a distant band can pull a mark far out, and the centre too.", "Densities of states are of both spins, and are converged to about 5%, except beside narrow peaks and in dips. Those at the Fermi level are averaged over about 0.1 eV, so beside a steep edge they take in its tail.", "The rest of the states lies in shells that aren't named, such as most elements' outer s, or in no orbital, as between the atoms. Most metals' empty p shells aren't projected on, so their neighbours' counts and shares take in part of that weight.", "The remaining notes are on the crystal's structure and ground state.", "r²SCAN puts the magnetic metals Cr, Fe and Co too low in energy beside many of their compounds, so one that has been made can seem unstable, most of all where that element is among its competing phases.", "r²SCAN can give a metal moments that are too large, or that the real one lacks, and can choose the wrong order."], "caution": "The crystal's structure or ground state is in some doubt; see the notes after the results.", "structure": {"cell": {"a": 2.486, "c": 24.808}, "sites": [["Co", "3a", 0, 0, 0], ["Ni", "3a", 0, 0, 0.2528], ["Cu", "3a", 0, 0, 0.5027], ["Cu", "3a", 0, 0, 0.7517]], "relaxed_in": "r²SCAN", "starting_structure": "a calculated one from the Alexandria database"}, "values": {"filled_shells": {"Co 3d": {"electrons_per_atom": 7.7, "centre_eV": -2.9, "lower_mark_eV": -5.0, "upper_mark_eV": -0.9}, "Ni 3d": {"electrons_per_atom": 8.8, "centre_eV": -2.18, "lower_mark_eV": -4.2, "upper_mark_eV": -0.8}, "Cu 3d": {"electrons_per_atom": 9.8, "centre_eV": -3.11, "lower_mark_eV": -4.7, "upper_mark_eV": -1.7}}, "states_at_the_fermi_level_per_eV_per_atom": 0.6, "mean_states_per_eV_per_atom_in_ranges_from_the_fermi_level": {"−1.5 to 0 eV": 1.1, "−0.3 to 0 eV": 0.67, "0 to 0.3 eV": 0.76, "0 to 1.5 eV": 0.6}, "shares_at_the_fermi_level_percent": {"Ni 3d": 37, "Co 3d": 32, "Cu 3d": 9, "the rest": 22}, "states_at_the_fermi_level_per_eV_per_atom_of_its_element": {"Co 3d": 0.77, "Ni 3d": 0.88, "Cu 3d": 0.1}}, "ground_state": {"method": "r²SCAN", "program": "our DFT code", "energy_above_hull_meV_per_atom": 64, "magnetic_order": "ferromagnetic", "kind_of_order_is_decided_in_this_method": false}, "notes_on_the_results": {"notes": ["Within 1.5 eV of the Fermi level the density of states, per eV and atom and averaged over about 0.1 eV, is highest (2.14) at −1.35 eV. Within 1.5 eV of the Fermi level it is lowest (0.33) at the upper end of that range.", "The remaining notes are on the crystal's structure and ground state.", "The magnetic order is undecided, since the lowest states are too close to rank with confidence."]}, "run_times": {"this_property": ["Our DFT code, r²SCAN single point with density of states (4 atoms, 16×16×16 k-mesh, 30×30×30 k-mesh for the density of states, spin-polarised): 1.7 min on 16 vCPUs (AMD EPYC)."]}}